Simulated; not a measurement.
{"formula": "BaZrN2", "space_group": "P4/nmm", "property": "point defect", "of": {"defect": "N vacancy", "site": ["N", "2c", 0.25, 0.25, 0.6755]}, "method": {"name": "r²SCAN supercell at one k-point, searched from several starting structures in PBEsol, corrected for its size, and set against HSE06's band edges", "program": "VASP 6.6.1, with our DFT code for the band edges and the permittivity, and pydefect 0.10.1 for the correction", "known_error": "Seven anion vacancies' levels were 0.6 eV from measured ones on average; formation energies were 0.5 eV off for Schottky and Frenkel pairs, nearly all in halides, and a like calculation of neutral oxygen vacancies was 0.8 eV off."}, "notes": ["Charges from +3 to +1 were calculated, in a supercell of 64 atoms whose images lie 11.8 Å apart. There, at one mean-value k-point, away from Γ, VASP relaxed five defect structures with PBEsol, and then, with r²SCAN, the best at each charge that the defect held. A relaxation stops, often at its first step in the second functional, once it is predicted to gain under 4 meV more in the first or 8 meV in the second, and that gain is counted. One that runs out of steps may have up to 50 meV left. The size correction (after Kumagai and Oba) uses a static permittivity of 22 to 34 by axis. Of two sites it is on the one that is lowest at a charge of +3, by 0.86 eV in PBEsol. Its other charges were started only there, and on another site its levels may differ.", "The remaining notes are on the crystal's structure and ground state.", "The gap in r²SCAN is typically 20 to 30% too narrow, by our tests."], "caution": "Some of these results are doubtful; see the notes after them.", "structure": {"origin_choice": 2, "cell": {"a": 4.17, "c": 8.404}, "sites": [["Ba", "2c", 0.25, 0.25, 0.3481], ["Zr", "2c", 0.25, 0.25, 0.9124], ["N", "2a", 0.75, 0.25, 0], ["N", "2c", 0.25, 0.25, 0.6755]], "relaxed_in": "r²SCAN", "starting_structure": "a calculated one from the Materials Project"}, "values": {"host_band_gap_eV": 2.07, "stable_charges": [2, 1, 0], "further_charges_may_be_stable": true, "transition_levels": [{"charges": "+2/+1", "above_valence_band_eV": 1.18, "below_conduction_band_eV": 0.89}, {"charges": "+1/0", "above_valence_band_eV": 2.06, "below_conduction_band_eV": 0.0, "kind": "shallow donor"}], "formation_energy_with_fermi_level_at_valence_band_top_eV": {"+2": -2.01, "+1": -0.83, "0": 1.23}, "formation_energy_with_fermi_level_in_mid_gap_eV": 0.06, "growth_for_these_energies": {"favours_the_defect": "most", "chemical_potentials_from_elements_at_0_K_eV": {"N": -2.23}, "in_equilibrium_with": ["elemental Ba", "solid ZrN from our own calculations"]}, "opposite_growth": {"chemical_potentials_from_elements_at_0_K_eV": {"N": -1.03}, "in_equilibrium_with": ["N₂ gas at 1000 K and 1 bar"], "adds_to_formation_energy_eV": 1.2}, "unpaired_electrons": {"+2": 1, "+1": 0}, "capture_of_a_carrier": {"charge_before": 1, "captures": "hole", "zero_phonon_line_eV": 1.18, "relaxation_energy_eV": 0.28, "mean_phonon_energy_meV": 51, "huang_rhys_factor": 5.5, "classical_barrier_to_nonradiative_capture_eV": 0.72, "emission_peak_if_radiative_eV": 0.9, "emission_width_at_300_K_eV": 0.33}}, "ground_state": {"method": "r²SCAN", "program": "our DFT code", "energy_above_hull_meV_per_atom": 0, "magnetic_order": "none"}, "notes_on_the_results": {"notes": ["Aligned by the mean electrostatic potential, HSE06's valence-band top lies 0.48 eV below r²SCAN's, and its conduction-band bottom 0.15 eV above r²SCAN's, whose gap is 1.43 eV with the supercell's settings. Unless it is said below, a deep level stays put while those edges move, so its depth changes by that edge's shift.", "The level (+1/0) is shallow: no supercell had that charge, and a hydrogen-like model with a calculated band mass of 0.33 free-electron masses binds it by under 0.01 eV.", "At a charge of +2, with one unpaired electron and 60% of the atoms' spin on one Zr, its nearest Zr (at first 1.99 Å away) moves about 0.1 Å outwards. At a charge of +1, its nearest Zr (at first 1.99 Å away) moves about 0.1 Å outwards.", "At a charge of +1 the defect can capture a hole from the valence-band top, which frees 1.18 eV. The atoms then move, by 1.9 amu^½ Å in mass-weighted distance, and give 0.28 eV to phonons, so the emission peaks at 0.90 eV. Of that relaxation, 0.17 eV is the correction for the cell's size, mostly for the ions' polarisation beyond it. The motion and its forces are only those within the cell. By the forces that set off that motion, the phonons' mean energy is 51 meV, and so the Huang–Rhys factor is 5.5. That makes the band 0.28 eV wide at half its height in the cold, and 0.33 eV at 300 K. The two states' parabolas cross 0.72 eV up, which is the classical barrier to capture without light. Any error in HSE06's gap passes into these energies. Stiff modes rule the phonons' mean energy, so the Huang–Rhys factor is a lower bound. In our tests in GaN, this method's emission peaks were 0.15 to 0.9 eV too low.", "No run was made at a charge of 0, so a deeper state there isn't ruled out. No run was made at a negative charge, since the search stops where PBEsol shows no level of the defect's own for more electrons, so such a state isn't ruled out. No search was made for a distortion that traps its electron on the host's atoms, and one so light is taken to stay free.", "These numbers aren't settled, and are only for information. With the Fermi level at the valence-band top, the formation energy came out at −1.72 eV at a charge of +3.", "N₂ is taken as no richer than at 1000 K and 1 bar, and all else is at 0 K. With the Fermi level less than 1.01 eV above the valence-band top its energy is below zero, so it would form until it had pushed the Fermi level back.", "The remaining notes are on the crystal's structure and ground state.", "Learned potentials relaxed some other structures of this formula and put them higher, and DFT didn't calculate them, so one may still be lower."]}, "run_times": {"this_property": ["Our DFT code, r²SCAN single point (8 atoms, 64 k-points): 3 s on 4 vCPUs (Intel Xeon 6975P-C).", "Our DFT code, HSE06 single point with band energies (8 atoms, 128 k-points, bands at 1 k-point): 24 s on 16 vCPUs (AMD EPYC).", "Our DFT code, r²SCAN single point with band energies (8 atoms, 128 k-points, bands at 4 k-points): 4 s on 4 vCPUs (Intel Xeon 6975P-C).", "Our DFT code, r²SCAN DFPT Γ-point phonons, permittivity and Born charges with their ground state (8 atoms, 144 k-points, further k-points of its own for the field's response): 68 s on 4 vCPUs (Intel Xeon 6975P-C).", "pydefect, finite-size charge corrections, 10 runs: 2 to 3 s each on 4 vCPUs (AMD EPYC), summing to 24 s.", "Its runs, timed or not, include those on the perfect crystal, and any on an element, but not those behind its hull of competing phases."]}}